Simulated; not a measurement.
{"formula": "NiMnIn2O6", "space_group": "P2_1/c", "property": "surface energy and band edges", "of": {"face": "(0 0 1)", "terminations": ["1.5 O (out of 2 O), with NiMn at 0.50 Å beneath it as cut", "0.5 O (out of 2 O), with In2O2 at 1.35 Å, 2 O at 2.73 Å, NiMn at 3.24 Å, 2 O at 3.75 Å, In2O2 at 5.13 Å, 2 O at 6.52 Å and NiMn at 7.03 Å beneath it as cut"]}, "method": {"name": "r²SCAN+U (U = 2.4 eV on Ni and 1.7 eV on Mn) on a slab, with HSE06 for the band edges that are marked so", "program": "dft"}, "notes": ["The cut shares one plane's atoms unevenly between the two sides, and a face that ends in a whole plane can have very different values.", "The slab's two sides differ, so its energy and stress are their means, and any pair of numbers is in the order of the terminations.", "With a U, the d or f electrons at a face may have several states, and no other was sought.", "The slab is bare and stoichiometric. A learned potential (PET-OMat) chose its cut and starting positions, from which r²SCAN+U relaxed it, with its middle held.", "The remaining notes are on the crystal's structure and ground state.", "In our tests on oxides, the gap in r²SCAN with a U missed measured ones by 0.5 eV on average, and was about as often too wide as too narrow.", "r²SCAN+U can choose the wrong magnetic order, or give one to a crystal that really has none."], "caution": "Some of these results are doubtful; see the notes after them.", "values": {"mean_surface_energy_J_per_m2": null, "ionisation_energy_eV": null, "electron_affinity_eV": null}, "structure": {"cell": {"a": 5.139, "b": 5.352, "c": 9.136, "beta": 124.02}, "sites": [["Ni", "2a", 0, 0, 0], ["Mn", "2d", 0.5, 0, 0.5], ["In", "4e", 0.2246, 0.0631, 0.7472], ["O", "4e", 0.1406, 0.1896, 0.4377], ["O", "4e", 0.2448, 0.7062, 0.4281], ["O", "4e", 0.3882, 0.0577, 0.2621]], "relaxed_in": "r²SCAN+U (U = 2.4 eV on Ni and 1.7 eV on Mn)", "starting_structure": "a calculated one from the Materials Project", "slab": {"atoms": 120, "thickness_A": 22.7, "surface_cell": {"a": 5.35, "b": 10.28, "gamma": 90.0}}}, "ground_state": {"method": "r²SCAN+U", "program": "dft", "energy_above_hull_meV_per_atom": 43, "magnetic_order": "ferromagnetic"}, "notes_on_the_results": {"notes": ["The slab, or the cell that it's set against, may not have kept the crystal's state of spins and orbitals, since the slab has under a quarter of that cell's gap. So its figures are unreliable, and none is given as a value.", "The cut breaks 10.9 In–O (2.15 to 2.41 Å), 5.5 Mn–O (1.91 to 1.94 Å) and 5.5 Ni–O (2.04 to 2.11 Å) bonds per nm², besides 9.1 In–O (2.70 to 2.79 Å) contacts, for the two new faces together."], "on_the_method": {"known_error": "None applies, since it gives no value."}}, "run_times": {"this_property": ["The learned potential PET-OMat, first guess at the structure, which DFT may not use (20 atoms): 10 s on 4 vCPUs (Intel Xeon).", "The learned potential PET-OMat, screening and relaxations of candidate slabs, 4 runs: from 96 s (at most 96 atoms, 1 face) to 11 min (at most 200 atoms, 1 face) on 16 vCPUs (AMD EPYC), summing to 23 min.", "r²SCAN+U relaxation in a fixed cell, 2 runs (spin-polarised, cell with vacuum, 5 steps): 40 s (40 atoms, 12 k-points) and 2.4 min (80 atoms, 6 k-points) on 16 vCPUs (AMD EPYC).", "r²SCAN+U single point (80 atoms, 12 k-points, spin-polarised, cell with vacuum): 7 s on one H100 GPU.", "r²SCAN+U single point, 3 runs (spin-polarised): from 22 s (20 atoms, 60 k-points) to 99 s (40 atoms, 12 k-points, cell with vacuum) on 4 vCPUs, summing to 3.0 min.", "r²SCAN+U relaxation in a fixed cell, 4 runs (spin-polarised, cell with vacuum, 6 steps): from 92 s (60 atoms, 12 k-points) to 9.9 min (120 atoms, 15 k-points) on 16 vCPUs (AMD EPYC), summing to 17 min.", "r²SCAN+U single point, 14 runs (spin-polarised): from 17 s (40 atoms, 32 k-points) to 14 min (60 atoms, 121 k-points, cell with vacuum) on 16 vCPUs (AMD EPYC), summing to 41 min.", "r²SCAN+U single point (20 atoms, 4×4×4 k-mesh, spin-polarised): 27 s on 4 vCPUs (AMD EPYC).", "r²SCAN+U single point (120 atoms, 66 k-points, spin-polarised, cell with vacuum): 18 min on 32 vCPUs (AMD EPYC).", "r²SCAN+U single point with band energies, 3 runs (spin-polarised, cell with vacuum): from 2.7 min (60 atoms, 12 k-points, bands at 29 k-points) to 12 min (120 atoms, 18 k-points, bands at 22 k-points) on 16 vCPUs (AMD EPYC), summing to 20 min.", "r²SCAN+U single point with band energies (20 atoms, 36 k-points, bands at 1 k-point, spin-polarised): 19 s on 4 vCPUs (AMD EPYC).", "HSE06 single point with band energies (20 atoms, 36 k-points, bands at 8 k-points, spin-polarised): 48 s on 16 vCPUs (AMD EPYC).", "HSE06 single point, 3 runs (6 k-points, spin-polarised, cell with vacuum): from 2.4 min (40 atoms) to 14 min (80 atoms) on 16 vCPUs (AMD EPYC), summing to 27 min.", "Together these used 45 vCPU-hours and 7 s of an H100.", "These runs were for 4 cuts of its faces together."]}}